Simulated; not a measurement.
{"formula": "TmNiBi", "space_group": "F-43m", "property": "Pockels effect", "method": {"name": "r²SCAN perturbation theory for χ⁽²⁾, the Raman tensors, the Born charges and the vibrations at Γ, in a clamped cell at 0 K and at low optical frequency", "program": "Our DFT code, with our own scripts for combining those by Veithen, Gonze and Ghosez's formula", "known_error": "The error of these figures isn't known, since our tests against measurement counted no such run."}, "notes": ["A direction in square brackets is a lattice vector's.", "If spin–orbit coupling, which this response leaves out, makes the real gap narrower than r²SCAN's is without it, the electrons' response is probably larger, and if it closes or inverts the gap these values don't hold.", "The remaining notes are on the crystal's structure and ground state.", "Tm is calculated as trivalent, with its 4f electrons held in the core, so their moment and levels are left out. Its PAW file is pslibrary's, regenerated with an added f projector that was set by agreement with VASP.", "Tm's empty 4f level may really lie below the conduction band, and narrow the gap.", "Without spin–orbit coupling, the gap in r²SCAN of a compound of Pb, Bi or Po can be far wider than the real one, as it is in PbTe and Bi₂Te₃.", "The ground state's values with spin–orbit coupling are our DFT code's without it, plus the changes that VASP finds in r²SCAN, since our DFT code can't add it with our PAW files that hold 4f electrons in the core."], "caution": "Some of these results are doubtful; see the notes after them.", "structure": {"cell": {"a": 6.37}, "sites": [["Tm", "4a", 0, 0, 0], ["Ni", "4c", 0.25, 0.25, 0.25], ["Bi", "4b", 0.5, 0.5, 0.5]], "relaxed_in": "r²SCAN", "starting_structure": "a calculated one from the Materials Project"}, "values": {"largest_r_pm_per_V": null, "largest_n3r_pm_per_V": null, "largest_n3r_over_the_permittivity_along_the_field_pm_per_V": null}, "ground_state": {"method": "r²SCAN", "program": "our DFT code", "energy_above_hull_meV_per_atom": 0, "magnetic_order_without_4f_moments": "none"}, "notes_on_the_results": {"notes": ["This run failed a check, so its figures are only in these notes, as calculated, and aren't given as values. In r²SCAN the gap is only 0.26 eV, under our limit of 0.3 eV, below which a response of third order may be far off. In r²SCAN the least direct gap is only 0.69 eV, under our limit of 0.7 eV, below which a response of third order depends strongly on the gap, and may not be converged.", "The electrons' response keeps r²SCAN's own gap, which is about 0.3 eV on its k-mesh, though a mesh can miss the band edges. The cell is clamped, as above its acoustic resonances, so the part that a piezoelectric strain adds is left out.", "r in pm/V, with its electrons' and its ions' parts in brackets, and x, y and z along a, b and c: r₄₁ = +11.0 (+11.7, −0.72), and symmetry gives the rest.", "The largest coefficient for any polarisation of the light and direction of the field is 12.7 pm/V, for light polarised along [111] and a field along [111]. The clamped permittivity along that field is 23.0.", "Of that coefficient, taken as positive, the electrons give +13.5 pm/V and the ions −0.84. The ions' largest parts come from the vibrations at 172 cm⁻¹ (−1.27 pm/V, with its kinetic energy 86% on Ni) and 134 cm⁻¹ (+0.43 pm/V, with 52% on Tm and 47% on Bi).", "The electrons' refractive index n at low frequency is 4.486. A field E changes the refractive index n by −n³rE/2.", "The product n³r reaches 1148 pm/V, for about the same light and field as r.", "The ratio of n³r to the clamped permittivity along the field reaches 49.8 pm/V, for about the same light and field as r.", "The remaining notes are on the crystal's structure and ground state.", "The ground state's band edges weren't searched for again with spin–orbit coupling, so its gap with that may be too wide."]}, "run_times": {"this_property": ["Our DFT code, r²SCAN DFPT Raman tensors and χ⁽²⁾ with their ground state (3 atoms, 5×5×5 k-mesh, 8×8×8 non-uniform k-mesh for the field's response in a reduced basis): 2.3 min on 16 vCPUs (AMD EPYC).", "Our DFT code, r²SCAN DFPT Γ-point phonons, permittivity and Born charges with their ground state (3 atoms, 8×8×8 k-mesh, 10×10×10 non-uniform k-mesh for the field's response in a reduced basis): 2.4 min on 4 vCPUs (AMD EPYC).", "Together these used 47 vCPU-minutes."]}}